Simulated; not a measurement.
{"formula": "Rb2CeSnSe4", "space_group": "P2/m", "property": "magnetic ground state among collinear orders", "method": {"name": "r²SCAN+rVV10", "program": "dft", "known_error": "On compounds of Ce, Yb and the actinides in our tests, it told rightly whether a magnet has a net moment or is an antiferromagnet in 29 of 41, and gave moments to 30 of 43 that have no magnetic order. Its competing phases and elements may have used any of our builds. Put on one zero, their energies agreed within 0.13 meV per atom in nine of ten, but about one magnetic run in fifty ended in another state."}, "notes": ["The values leave out spin–orbit coupling.", "r²SCAN leaves the 4f electron of trivalent Ce at the Fermi level, which can make an insulator a metal. A partly filled 4f shell has several states in r²SCAN, and a calculation can end in one that is up to 0.1 eV per atom above the lowest.", "The ground state's two gaps alone don't show whether spin–orbit coupling has inverted the bands.", "With spin–orbit coupling a gap in r²SCAN+rVV10 is usually too narrow, unless the bands are inverted, so it needn't be nearer the real one than the gap without."], "caution": "Some of these results are doubtful; see the notes after them.", "structure": {"cell": {"a": 7.545, "b": 4.313, "c": 8.142, "beta": 107.25}, "sites": [["Rb", "1a", 0, 0, 0], ["Rb", "1e", 0.5, 0.5, 0], ["Ce", "1f", 0, 0.5, 0.5], ["Sn", "1g", 0.5, 0, 0.5], ["Se", "2m", 0.2245, 0, 0.6969], ["Se", "2n", 0.253, 0.5, 0.3023]], "relaxed_in": "r²SCAN+rVV10", "starting_structure": "a calculated one from the Alexandria database"}, "values": {"magnetic_order": "none", "kind_of_order_is_decided_in_this_method": true, "net_moment_μB_per_formula_unit": 0.0}, "ground_state": {"method": "r²SCAN+rVV10", "program": "dft", "energy_above_hull_meV_per_atom": 54}, "notes_on_the_results": {"notes": ["No lower state came from starting with parallel or opposed spins.", "In r²SCAN+rVV10, a gap as narrow as this crystal's is often half the real one, or less.", "Its Ce comes out tetravalent, with no moment, which is doubtful in a compound without N, O, F or Cl: in our tests Ce was trivalent in all 30 such compounds that had a gap and a measured structure, though most of their formulas ask for that. So the real crystal, if it exists, may have moments on Ce, and then a narrower gap or none, whatever the method's usual error."]}}